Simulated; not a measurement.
{"step": "CoH(PF2)(PF3)* → Co(PF2)(PF3)* + H*", "face": "CoAl(110)", "about": "Part of a network of reactions for the thermal atomic layer deposition of CoAl on itself. The slab was cut from the crystal at rev-vdW-DF2's lattice (a = 2.839 Å), and is 6.2 Å thick, with its lowest 50% of atoms held and Al and Co outermost. It's the face that NiAl and RhAl have lowest in rev-vdW-DF2, and its surface energy is 5% above that of CoAl's own lowest, (210), at the middle of the film's range of chemical potentials. In rev-vdW-DF2's tests of this slab with Cl, CO and an adatom, a finer k-mesh than the energies' moved an energy of adsorption by up to 0.02 eV (0.8%), a wider cell (where the site was the same) by 0.006 eV (0.3%), and more held layers by 0.04 eV (1.9%), where the percentages are of those energies' mean size. The clean slab has no moment in rev-vdW-DF2, but r²SCAN+rVV10 has a magnetic state that is 41 meV an atom lower, which isn't used.", "method": "Plane-wave PAW DFT in our DFT code. rev-vdW-DF2 made the structures and vibrations, from starts that learned potentials proposed, and r²SCAN+rVV10, optB88-vdW and RPBE are single points on those structures. optB88-vdW is close kin to rev-vdW-DF2, so their agreement shows little, and RPBE has no dispersion, so it binds large fragments too weakly. A star marks what is adsorbed. Each fragment is alone in its cell on a clean face, where a film that grows is crowded and rough. Energies are electronic, with no zero-point energy unless they say so. The slab is Al32Co32, with its lowest 32 atoms held, in a cell of 0.91 nm² by 25 Å, with a dipole correction. Its k-mesh is 2×2 shifted for structures and 3×3 shifted for energies, which are extrapolated from a Gaussian smearing of 0.2 eV. Each energy had a search for lower electronic states. rev-vdW-DF2's also tested for a magnet, and the other methods have spin only where it found one. Wavenumbers are with the slab held still, so by the reduced mass the stretch of a bond to one of its atoms is too low, by up to about half where that atom is much the lighter. Reactants and products are each at their lowest found, and apart, from runs that aren't among those timed here. Atoms count as bonded within 1.22 times the sum of their covalent radii plus 0.1 Å, and hollows of different stacking aren't told apart.", "search": "The learned potential PET-MAD began 18 scans and 40 guesses with the bonds half made, and refined the lowest, which it also tried at 24 other places. Another learned potential climbed from 32 copies of the lowest tops. DFT tried 4 of the lowest paths, and a lower one may exist. Moves between sites and conformers are taken to be faster than the step. One calculator jumped between all these structures, which is the likely cause of any warning on its trajectory's energy.", "known_errors": ["Against 15 barriers of small molecules on Ru, Rh, Ir and NiAl, derived from measurements (three are those of functionals that match molecular beams, one of them RPBE), the mean absolute error was 0.41 eV (46% of the mean size) in rev-vdW-DF2, 0.50 (55%) in r²SCAN+rVV10, 0.35 (39%) in optB88-vdW and 0.16 (18%) in RPBE. On average rev-vdW-DF2 put the 7 from the gas 0.56 eV (77%) too low, the 5 splittings on the surface 0.29 eV (31%) too low and the 3 recombinations 0.28 eV (22%) too high. In rev-vdW-DF2, 29 differences between them of over 0.2 eV (0.87 on average) were 58% off, and 86% had the right sign. So rev-vdW-DF2 missed our pass mark (0.2 eV and 25%, with differences under 50% off and 85% right in sign). RPBE met it. Trends between faces are barely tested. No measured case had a halogen, a precursor or a large ligand, or was on Mo or a silicide.", "In all 26 whole reactions that were checked against tabulated enthalpies (of metal halides, carbonyls and RuO₄), all four methods put the way from the gaseous precursor to the film too far uphill, by a mean 1.6 to 1.9 eV a molecule (47% to 57% of the mean size). Their spread doesn't show this error, and how it's shared among the steps is unknown.", "A random 162 steps were searched again on PET-MAD alone, about three times as hard and from another seed. In rev-vdW-DF2 its top was over 0.1 eV lower (about 14% of a typical barrier) in 24, and that much higher in 11. Only 10 of the lower ones were converged saddles that lead to the products, and those were at most 0.5 eV lower.", "As a test of the program alone, VASP made r²SCAN+rVV10 single points on the same structures for 1099 steps of smaller fragments without spin. Its barriers differed from our DFT code's by a mean 0.004 eV (0.6% of their mean size), and by at most 0.03."], "outcome": "The top is a saddle that was converged on DFT's forces, with a negative curvature along its mode. DFT relaxations from its two sides gave the structures before and after it. Those could stop at 0.05 eV/Å, so either may be a shelf and no true minimum.", "top_above_the_reactants_eV": {"rev-vdW-DF2": 0.14, "r²SCAN+rVV10": 0.15, "optB88-vdW": 0.15, "RPBE": 0.15, "range": "0.01 eV, 7% of their mean size (0.01 eV without RPBE)"}, "reaction_energy_eV": {"rev-vdW-DF2": 0.0, "r²SCAN+rVV10": 0.05, "optB88-vdW": 0.01, "RPBE": 0.01, "range": "0.05 eV, of values near zero (0.05 eV without RPBE)", "signs": "too near zero to tell"}, "rates": {"about": "By transition-state theory, at kT/h over the highest in free energy of the top and the two sides, with no tunnelling, diffusion or count of equivalent paths. Where two fragments meet, a constant is per site, and is to be multiplied by both coverages. The adsorbate's atoms vibrate harmonically on a rigid slab, with imaginary modes and those under 50 cm⁻¹ raised to that, which understates the entropy of what is loosely bound.", "°C": [200, 300, 400], "forward": {"rev-vdW-DF2_zero_point_change_to_the_top_eV": -0.07, "rev-vdW-DF2_prefactor_over_the_top_at_300_°C_per_s": "1.4e+13", "log10_rate_constant_per_s": {"rev-vdW-DF2": [12.3, 12.5, 12.7], "r²SCAN+rVV10": [12.2, 12.4, 12.6], "optB88-vdW": [12.2, 12.4, 12.6], "RPBE": [12.2, 12.4, 12.6], "range": [0.1, 0.1, 0.1], "range_without_RPBE": [0.1, 0.1, 0.1]}}, "backward": {"rev-vdW-DF2_zero_point_change_to_the_top_eV": -0.04, "rev-vdW-DF2_prefactor_over_the_top_at_300_°C_per_s": "9.1e+12", "log10_rate_constant_per_s": {"rev-vdW-DF2": [11.9, 12.1, 12.3], "r²SCAN+rVV10": [12.3, 12.4, 12.6], "optB88-vdW": [11.8, 12.1, 12.2], "RPBE": [11.9, 12.1, 12.3], "range": [0.5, 0.3, 0.4], "range_without_RPBE": [0.5, 0.3, 0.4]}}}, "in_rev-vdW-DF2": {"apart": {"CoH(PF2)(PF3)*": "Co to 2 Al and 2 Co; P to 1 Co; H to 1 Co", "Co(PF2)(PF3)*": "Co to 2 Al and 2 Co; P to 1 Co", "H*": "H to 2 Co"}, "along_the_path": {"before": {"eV_against_the_top_on_the_structures_mesh": -0.14, "parting_Co1–H9_Å": 1.68, "bonded": "Co to 2 Al and 2 Co; P to 1 Co; H to 1 Co"}, "top": {"eV_against_the_top_on_the_structures_mesh": 0.0, "parting_Co1–H9_Å": 2.21, "bonded": "Co to 2 Al and 2 Co; P to 1 Co; H to 1 Co"}, "after": {"eV_against_the_top_on_the_structures_mesh": -0.02, "parting_Co1–H9_Å": 2.54, "bonded": "Co to 2 Al and 2 Co; P to 1 Co; H to 2 Co"}}, "at_the_top": {"bonds_to_the_slab_Å": {"Co1–Co(s)": [2.26, 2.65], "Co1–Al(s)": [2.44, 2.88], "P7–Co(s)": [2.09], "H9–Co(s)": [1.58]}, "own_bonds_Å": {"Co1–P3": 2.04, "F2–P3": 1.58, "P3–F4": 1.58, "P3–F5": 1.58, "Co1–P7": 2.04, "F6–P7": 1.61, "P7–F8": 1.61}, "bader_charge_e": -0.81, "bader_charges_e": {"Co1": -0.32, "F2": -0.79, "P3": 2.35, "F4": -0.8, "F5": -0.79, "F6": -0.8, "P7": 1.44, "F8": -0.81, "H9": -0.29}, "work_function_eV": {"clean": 5.0, "with_it": 5.52}, "d_band_centre_of_the_bonded_atoms_when_clean_eV": -0.72, "largest_move_of_a_slab_atom_Å": 0.18, "wavenumbers_cm-1": "499i 17 25 40 50 71 104 123 143 170 198 203 239 287 298 335 347 359 407 442 506 744 774 812 829 845 1545", "structure_Å": "Co1 0.00 0.00 1.70; F2 -0.37 -0.26 4.83; P3 0.29 -0.87 3.53; F4 -0.16 -2.37 3.73; F5 1.76 -1.01 4.09; F6 0.31 2.89 2.95; P7 0.99 1.75 2.04; F8 2.39 1.78 2.84; H9 -1.36 -1.60 1.02; Al(s) -1.62 1.67 0.02; Al(s) 1.67 -0.65 0.05; Co(s) 0.88 1.78 -0.05; Co(s) -0.92 -0.73 -0.23"}}, "run_times": ["a search for a fragment's poses with the learned potential PET-MAD (73 atoms): 779 s on 16 vCPUs (Intel Xeon).", "a search for a step's saddles with the learned potential PET-MAD (73 atoms): 300 s on 16 vCPUs (AMD EPYC).", "rev-vdW-DF2 search for a saddle and its ends in our DFT code, with the learned potential PET-MAD choosing the steps, 2 runs (73 atoms): 763 to 832 s each on 16 vCPUs (Intel Xeon).", "rev-vdW-DF2 relaxation of a slab in our DFT code (64 atoms): 17 s on 16 vCPUs (AMD EPYC).", "rev-vdW-DF2 single point on a slab in our DFT code, with a search for lower electronic states, 3 runs (64 to 73 atoms): 11 to 536 s each on 16 vCPUs (AMD EPYC).", "r²SCAN+rVV10 single point on a slab in our DFT code, with a search for lower electronic states, 2 runs (64 to 73 atoms): 66 to 157 s each on 16 vCPUs (AMD EPYC, Intel Xeon).", "optB88-vdW single point on a slab in our DFT code, with a search for lower electronic states, 2 runs (64 to 73 atoms): 23 to 37 s each on 16 vCPUs (AMD EPYC).", "RPBE single point on a slab in our DFT code, with a search for lower electronic states, 2 runs (64 to 73 atoms): 18 to 43 s each on 16 vCPUs (AMD EPYC).", "searches for saddles and their ends with a learned potential, and not DFT (73 atoms): 24 s on one shared H100.", "rev-vdW-DF2 force constants of an adsorbate by finite differences in our DFT code, 2 runs (73 atoms): 265 to 570 s each on 16 vCPUs (AMD EPYC, Intel Xeon)."]}